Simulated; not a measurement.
{"formula": "NiPd2Se6", "space_group": "C2/m", "property": "orbital make-up of the electronic states", "method": {"name": "r²SCAN+rVV10, with Löwdin's projections of the states", "program": "our DFT code", "known_error": "In our tests on 61 crystals, our DFT code and VASP agreed within 0.05 eV on a centre and 1 point on a share nine times in ten, but another choice of orbitals often changes a share by 10 to 60% of itself, and typically moves a centre by 0.1 eV, or by 0.3 for an early metal's d and 0.7 for a metal's p."}, "notes": ["Our DFT code projects the states on free atoms' orbitals, made orthogonal by Löwdin's method, and our own script averages over energy, so counts and shares are approximate.", "A shell's centre is the mean energy of the middle 80% of its filled states, over all its element's atoms, and its marks are the means around their 10% and 90% points. Its count includes its share of the bonds, so a formally empty shell has one too.", "Energies are from the Fermi level, and states are counted down to −12 eV, or −17 for Se 4p. A shell may have gaps between its marks, so its centre is a mean and needn't be a level. Weight in a distant band can pull a mark far out, and the centre too.", "Densities of states are of both spins, and are converged to about 5%, except beside narrow peaks and in dips. Those at the Fermi level are averaged over about 0.1 eV, so beside a steep edge they take in its tail.", "The rest of the states lies in shells that aren't named, such as most elements' outer s, or in no orbital, as between the atoms. Most metals' empty p shells aren't projected on, so their neighbours' counts and shares take in part of that weight.", "These states are calculated without spin–orbit coupling, which would split Se 4p."], "values": {"filled_shells": {"Ni 3d": {"electrons_per_atom": 8.6, "centre_eV": -2.96, "lower_mark_eV": -4.6, "upper_mark_eV": -1.8}, "Pd 4d": {"electrons_per_atom": 8.7, "centre_eV": -4.21, "lower_mark_eV": -5.8, "upper_mark_eV": -2.3}, "Se 4p": {"electrons_per_atom": 4.3, "centre_eV": -3.41, "lower_mark_eV": -5.9, "upper_mark_eV": -1.0}}, "states_at_the_fermi_level_per_eV_per_atom": 0.27, "mean_states_per_eV_per_atom_in_ranges_from_the_fermi_level": {"−1.5 to 0 eV": 0.44, "−0.3 to 0 eV": 0.19, "0 to 0.3 eV": 0.4, "0 to 1.5 eV": 0.72}, "shares_at_the_fermi_level_percent": {"Se 4p": 69, "Pd 4d": 15, "Ni 3d": 11, "the rest": 5}, "states_at_the_fermi_level_per_eV_per_atom_of_its_element": {"Ni 3d": 0.27, "Pd 4d": 0.18, "Se 4p": 0.28}}, "structure": {"cell": {"a": 11.263, "b": 3.611, "c": 11.816, "beta": 128.24}, "sites": [["Ni", "2a", 0, 0, 0], ["Pd", "4i", 0.3345, 0, 0.6704], ["Se", "4i", 0.0886, 0, 0.4192], ["Se", "4i", 0.2364, 0, 0.2355], ["Se", "4i", 0.4255, 0, 0.077]], "relaxed_in": "r²SCAN+rVV10", "starting_structure": "a calculated one from the Alexandria database"}, "ground_state": {"method": "r²SCAN+rVV10", "program": "our DFT code", "energy_above_hull_meV_per_atom": 41, "magnetic_order": "none"}, "notes_on_the_results": {"notes": ["Within 1.5 eV of the Fermi level the density of states, per eV and atom and averaged over about 0.1 eV, is highest (0.96) at +1.30 eV. Within 1.5 eV of the Fermi level it is lowest (0.16) at −0.20 eV."]}, "run_times": {"this_property": ["Our DFT code, r²SCAN+rVV10 single point with density of states (9 atoms, 10×10×10 k-mesh, 19×19×19 k-mesh for the density of states): 2.0 min on 16 vCPUs (AMD EPYC)."]}}